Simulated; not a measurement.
{"formula": "Sr2VN3", "space_group": "C2/c", "property": "point defect", "of": {"defect": "V vacancy"}, "method": {"name": "r²SCAN supercell at one k-point, searched from several starting structures in PBEsol, corrected for its size, and set against HSE06's band edges", "program": "VASP 6.6.1, with our DFT code for the band edges and the permittivity, our DFT code for the search for higher spins, and pydefect 0.10.1 for the correction", "known_error": "This sort of defect wasn't checked systematically, but donors' levels deeper than 0.1 eV were 0.4 eV from measured ones on average, and anion vacancies' 0.6 eV; formation energies were 0.5 eV off for Schottky and Frenkel pairs, nearly all in halides, and a like calculation of neutral oxygen vacancies was 0.8 eV off."}, "notes": ["Charges from +3 to −5 were calculated, in a supercell of 72 atoms whose images lie 10.2 Å apart. There, at one mean-value k-point, away from Γ, VASP relaxed 82 defect structures with PBEsol, and then, with r²SCAN, the best at each charge that the defect held. A relaxation stops, often at its first step in the second functional, once it is predicted to gain under 4 meV more in the first or 8 meV in the second, and that gain is counted. One that runs out of steps may have up to 50 meV left. The size correction (after Kumagai and Oba) uses a static permittivity of 15 to 25 by axis.", "N₂ is taken as no richer than at 1000 K and 1 bar, and all else is at 0 K.", "The remaining notes are on the crystal's structure and ground state.", "The gap in r²SCAN is typically 20 to 30% too narrow, by our tests."], "caution": "Some of these results are doubtful; see the notes after them.", "values": {"host_band_gap_eV": 2.54, "stable_charges": [3, 1, 0, -1, -3], "transition_levels": [{"charges": "+3/+1", "above_valence_band_eV": 0.78, "below_conduction_band_eV": 1.75}, {"charges": "+1/0", "above_valence_band_eV": 1.71, "below_conduction_band_eV": 0.82}, {"charges": "0/-1", "above_valence_band_eV": 1.77, "below_conduction_band_eV": 0.77}, {"charges": "-1/-3", "above_valence_band_eV": 2.52, "below_conduction_band_eV": 0.02}], "formation_energy_with_fermi_level_at_valence_band_top_eV": {"+3": 0.29, "+2": 1.49, "+1": 1.85, "0": 3.56, "-1": 5.33, "-2": 8.01, "-3": 10.37, "-4": 12.93, "-5": 15.51}, "formation_energy_with_fermi_level_in_mid_gap_eV": 3.12, "growth_for_these_energies": {"favours_the_defect": "most", "chemical_potentials_from_elements_at_0_K_eV": {"V": -3.91}, "in_equilibrium_with": ["N₂ gas at 1000 K and 1 bar", "solid Sr₅VN₅ (structure by analogy)"]}, "opposite_growth": {"chemical_potentials_from_elements_at_0_K_eV": {"V": -0.34}, "in_equilibrium_with": ["elemental Sr", "solid V₂N from the Materials Project"], "adds_to_formation_energy_eV": 3.56}, "unpaired_electrons": {"+3": 0, "+1": 0, "0": 1, "-1": 2, "-3": 0}, "capture_of_a_carrier": {"charge_before": 3, "captures": "electron", "zero_phonon_line_eV": 1.33, "relaxation_energy_eV": null, "mean_phonon_energy_meV": null, "huang_rhys_factor": null, "classical_barrier_to_nonradiative_capture_eV": null, "emission_peak_if_radiative_eV": null, "emission_width_at_300_K_eV": null}}, "structure": {"cell": {"a": 5.703, "b": 10.987, "c": 12.296, "beta": 90.75}, "sites": [["Sr", "8f", 0.2456, 0.1109, 0.4228], ["Sr", "8f", 0.2464, 0.1973, 0.8539], ["V", "8f", 0.2449, 0.4978, 0.3359], ["N", "4e", 0, 0.0237, 0.25], ["N", "4e", 0, 0.5516, 0.25], ["N", "8f", 0.2239, 0.3399, 0.3666], ["N", "8f", 0.2394, 0.0894, 0.0467]], "relaxed_in": "r²SCAN", "starting_structure": "a calculated one from the Materials Project"}, "ground_state": {"method": "r²SCAN", "program": "our DFT code", "energy_above_hull_meV_per_atom": 0, "magnetic_order": "none"}, "notes_on_the_results": {"notes": ["Aligned by the mean electrostatic potential, HSE06's valence-band top lies 0.40 eV below r²SCAN's, and its conduction-band bottom 0.28 eV above r²SCAN's, whose gap is 1.85 eV with the supercell's settings. Unless it is said below, a deep level stays put while those edges move, so its depth changes by that edge's shift.", "The level (+3/+1) takes more than one electron at once (negative U), and there the charge +2 lies 0.42 eV higher. The level (−1/−3) takes more than one electron at once (negative U), and there the charge −2 lies 0.16 eV higher.", "At a charge of −3, one N atom nearby moves 1.4 Å, and then has 1 N at 1.36 Å, while one other N atom moves 0.7 Å. At a charge of −1, with two unpaired electrons and 81% of the atoms' spin on two N, one N atom nearby moves 2.1 Å, into the empty site, and then has 1 N at 1.27 Å. At a charge of 0, with one unpaired electron and 81% of the atoms' spin on two N, one N atom nearby moves 2.0 Å, into the empty site, and then has 1 N at 1.19 Å. At a charge of +1, one N atom nearby moves 2.0 Å, into the empty site, and then has 2 N at 1.30 to 1.36 Å. At a charge of +3, one N atom nearby moves 2.4 Å, into the empty site, and then has 3 N at 1.30 to 1.38 Å.", "At a charge of −5 it or the atoms near it can rearrange, but the best such structure that was found misses being stable by 0.07 eV where it comes nearest: its 4 nearest N (at first 1.76 to 1.84 Å away) move by 0.2 to 0.5 Å outwards.", "Where a closed shell's last filled and first empty orbitals lay close in energy and were at least partly localised, our DFT code relaxed it in r²SCAN both without spin and as a triplet. For the charge of −1, where they lay 0.44 eV apart, the triplet was then relaxed in VASP too, and there it lies 0.47 eV lower than the closed shell, and so takes its place. For the charge of −3, where they lay 0.56 eV apart, the triplet puts an electron into the conduction band, and so isn't counted as a state of the defect; its total energy is 0.27 eV higher than the closed shell's. No state with opposed spins and no net moment was sought.", "At a charge of +3 the defect can capture an electron from the conduction-band bottom, which frees 1.33 eV. The energy that the atoms then give to phonons is uncertain, since before they move the captured carrier may lie partly in a band, so it isn't given, and nor is what follows from it. Any error in HSE06's gap passes into these energies. This capture is at the level (+3/+2), 1.20 eV above the valence-band top and 1.33 eV below the conduction-band bottom. That isn't among the levels above, since the state at a charge of +2 misses being stable by 0.42 eV where it comes nearest. In that state, with one unpaired electron and 77% of the atoms' spin on two N and two V, one N atom nearby moves 2.4 Å, into the empty site, and then has 3 N at 1.36 to 1.41 Å.", "At a charge of −3 or above, the vacancy's holes can bond the anions around it in many ways. So further starting structures brought those anions together, or moved one towards the empty site. The most promising new structures, if any, were also relaxed in r²SCAN, and count where it finds them clearly lower. A still lower one isn't ruled out. That near the conduction-band bottom, and at so high a charge, (−1/−3) may not lie in the gap at all, given the error of the correction for the cell's size.", "At a charge of −4, where it isn't stable, the last carriers may be the band's own, which only so small a cell holds near the defect. The size correction reaches 3.0 eV, so the energy at a charge of −4 and −5 is less sure. The level (−1/−3) lies inside r²SCAN's own conduction band, and would leave the gap if it moved with that edge to HSE06's. The charge 0 is stable by only 0.03 eV, which is within this method's error, so it may not be stable at all. Each charge's spin was chosen at a k-point that splits degenerate levels, and in PBEsol unless another came close there or a triplet was run as above, so a higher one may be the true one. At a charge of +3 it has in effect become N on V's site beside a vacancy of N. No barrier to that change was calculated, so a plain vacancy may persist, with other levels. Only the nearest neighbours are listed, so longer bonds may be left out. HSE06 often makes so wide a gap too narrow, by a few tenths of an eV or, in the widest, by over 2 eV, so levels may lie further from one edge or both than is given, and one just inside the true gap may be missed. The edges' error also passes into the formation energies of charged states, and of those with a shallow or localised carrier."]}, "run_times": {"this_property": ["Our DFT code, r²SCAN single point (24 atoms, 30 k-points): 16 s on 4 vCPUs (AMD EPYC).", "Our DFT code, HSE06 single point with band energies (24 atoms, 30 k-points, bands at 5 k-points): 4.6 min on 16 vCPUs (AMD EPYC).", "Our DFT code, r²SCAN single point with band energies (24 atoms, 75 k-points, bands at 4 k-points): 12 s on 16 vCPUs (AMD EPYC).", "Our DFT code, r²SCAN DFPT Γ-point phonons, permittivity and Born charges with their ground state (24 atoms, 48 k-points, further k-points of its own for the field's response): 99 s on 16 vCPUs (AMD EPYC).", "pydefect, finite-size charge corrections, 102 runs: 1 to 5 s each on 4 vCPUs, summing to 4.1 min.", "Our DFT code, r²SCAN relaxation of a supercell's atoms, to compare its spins, 4 runs (71 atoms, 1 k-point): from 60 s (3 steps) to 16 min (spin-polarised, 8 steps) on 4 vCPUs (Intel Xeon), summing to 29 min.", "Its runs, timed or not, include those on the perfect crystal, and any on an element, but not those behind its hull of competing phases."]}}